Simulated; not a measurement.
{"formula": "Al2TeO6", "space_group": "P4_2/mnm", "property": "large polarons", "method": {"name": "r²SCAN, by Fröhlich's model and Feynman's solution of it, from the band masses, the Born charges and the vibrations at Γ", "program": "dft", "known_error": "In our tests on six simple semiconductors and halides, the electrons' coupling lay within 20% of the value that follows from measurements in five (listed by Devreese, arXiv:cond-mat/0004497) and was half of it in CuCl (whose measured phonon we took from memory), and holes, edges of d or f bands and compounds of Pb, Bi or Po weren't tested."}, "notes": ["Spin–orbit coupling is left out. Where an edge is made of the levels of Te, other than s levels, it can change that carrier's mass severalfold, and the other values change with the mass.", "Masses are in electron masses, at the polar phonons' energy from each band edge, and α is the Fröhlich coupling. The model leaves out short-range forces, which can trap a carrier whatever its α.", "The remaining notes are on the crystal's structure and ground state.", "The gap in r²SCAN is typically 20 to 30% too narrow, by our tests."], "caution": "Some of these results are doubtful; see the notes after them.", "structure": {"cell": {"a": 4.455, "c": 8.724}, "sites": [["Al", "4e", 0, 0, 0.335], ["Te", "2a", 0, 0, 0], ["O", "4f", 0.3066, 0.3066, 0], ["O", "8j", 0.3038, 0.3038, 0.332]], "relaxed_in": "r²SCAN", "starting_structure": "a guess, made by putting other elements into another crystal's structure, and relaxing or resizing it with learned potentials"}, "values": {"electron_frohlich_coupling": 1.49, "electron_polaron_binding_meV": 142, "electron_polaron_mass_m_e": 0.62, "hole_frohlich_coupling": 2.53, "hole_polaron_binding_meV": 246, "hole_polaron_mass_m_e": 2.3, "mean_longitudinal_polar_phonon_meV": 94}, "ground_state": {"method": "r²SCAN", "program": "dft", "energy_above_hull_meV_per_atom": 0, "magnetic_order": "none"}, "notes_on_the_results": {"notes": ["ε∞ is 3.54 and ε₀ is 9.71, and 1/ε∞ − 1/ε₀, as a mean over directions, is 0.179. The longitudinal polar modes that screen most lie between 62 and 107 meV.", "Electrons, at Γ: the conductivity mass is 0.47, and α uses ⟨√m⟩² = 0.47. Summed over the polar modes, α is 1.49, and with a mean phonon of 94 meV the length √(ħ/2mω) is 9.3 Å. The polaron is bound by 142 meV, and its mass is 0.62.", "Holes, at Γ: the conductivity mass is 1.4, and α uses ⟨√m⟩² = 1.4. Summed over the polar modes, α is 2.53, and with a mean phonon of 94 meV the length √(ħ/2mω) is 5.4 Å. That is only a few atomic spacings, so the model's values are rough, and the carrier may well trap itself and hop. The polaron is bound by 246 meV, and its mass is 2.3."]}, "run_times": {"this_property": ["r²SCAN DFPT Γ-point phonons, permittivity and Born charges with their ground state (18 atoms, 75 k-points, further k-points of its own for the field's response): 21 s on 16 vCPUs (AMD EPYC).", "r²SCAN single point with band energies (18 atoms, 75 k-points, bands at 49 k-points): 12 s on 4 vCPUs (AMD EPYC).", "Together these used 6.4 vCPU-minutes."]}}